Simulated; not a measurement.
{"formula": "RbCe2Br6", "space_group": "C2/c", "property": "orbital make-up of the electronic states", "method": {"name": "r²SCAN+U (U = 1 eV on Ce), with Löwdin's projections of the states", "program": "dft", "known_error": "We haven't tested it with a U on an f shell, and without a U another choice of orbitals often changes a share by 10 to 60% of itself, and typically moves a centre by 0.1 eV, or by 0.3 for an early metal's d and 0.7 for a metal's p."}, "notes": ["The DFT code projects the states on free atoms' orbitals, made orthogonal by Löwdin's method, and our own script averages over energy, so counts and shares are approximate.", "A shell's centre is the mean energy of the middle 80% of its filled states, over all its element's atoms, and its marks are the means around their 10% and 90% points. Its count includes its share of the bonds, so a formally empty shell has one too.", "Energies are from the valence-band top, and states are counted down to −12 eV, or −17 for Rb 4p, Ce 5d and Br 4p. A shell may have gaps between its marks, so its centre is a mean and needn't be a level. Weight in a distant band can pull a mark far out, and the centre too.", "The U lowers the filled states of the shell that it acts on and raises the empty ones, so these figures depend on its size.", "The shares of the highest filled and the lowest empty state are means over any states that are degenerate with them. Those within 0.3 eV can differ, since a flatter band nearby can outweigh that state.", "The rest of the states lies in shells that aren't named, such as most elements' outer s, or in no orbital, as between the atoms. Most metals' empty p shells aren't projected on, so their neighbours' counts and shares take in part of that weight.", "The d shell of Ce is wide enough to take in part of the neighbours' states, so its weight in the filled states can be too high.", "These states are calculated without spin–orbit coupling, which would split Br 4p, Ce 4f and Rb 4p.", "The remaining notes are on the crystal's structure and ground state.", "In our tests on UO₂, CeO₂ and CeF₃, the gap in r²SCAN+U was about 1 to 3 eV too narrow (against the measured gaps in Chen and Kaltsoyannis, J. Phys. Chem. C 126, 11426, 2022; Lukens et al., Chemical Science, 2023; and Itoh et al., Journal of Luminescence, 2009).", "r²SCAN+U can choose the wrong magnetic order, or give one to a crystal that really has none."], "caution": "The crystal's structure or ground state is in some doubt; see the notes after the results.", "structure": {"cell": {"a": 15.987, "b": 12.779, "c": 7.967, "beta": 115.92}, "sites": [["Rb", "4e", 0, 0.1805, 0.25], ["Ce", "8f", 0.2363, 0.4232, 0.9239], ["Br", "8f", 0.1282, 0.0423, 0.6717], ["Br", "8f", 0.1306, 0.4057, 0.5076], ["Br", "8f", 0.1374, 0.2608, 0.0388]], "relaxed_in": "r²SCAN+U (U = 1 eV on Ce)", "starting_structure": "a calculated one from the Alexandria database"}, "values": {"filled_shells": {"Rb 4p": {"electrons_per_atom": 6.0, "centre_eV": -13.21, "lower_mark_eV": -13.2, "upper_mark_eV": -13.2}, "Ce 5d": {"electrons_per_atom": 1.2, "centre_eV": -5.5, "lower_mark_eV": -6.0, "upper_mark_eV": -3.3}, "Ce 4f": {"electrons_per_atom": 1.5, "centre_eV": -0.85, "lower_mark_eV": -2.1, "upper_mark_eV": 0.0}, "Br 4p": {"electrons_per_atom": 5.4, "centre_eV": -5.19, "lower_mark_eV": -5.9, "upper_mark_eV": -4.6}}, "shares_within_0.3_eV_of_the_valence_band_top_percent": {"Ce 4f": 80, "Ce 5d": 16, "Br 4p": 1, "the rest": 2}, "shares_within_0.3_eV_of_the_conduction_band_bottom_percent": {"Ce 4f": 94, "Ce 5d": 3, "Br 4p": 2, "the rest": 1}, "shares_of_the_highest_filled_state_percent": {"Ce 4f": 81, "Ce 5d": 15, "Br 4p": 2, "the rest": 2}, "shares_of_the_lowest_empty_state_percent": {"Ce 4f": 95, "Ce 5d": 2, "Br 4p": 2, "the rest": 1}, "other_spins_edge_below_the_valence_band_top_eV": 4.39, "other_spins_edge_above_the_conduction_band_bottom_eV": 0.71, "top_and_bottom_have_opposite_spins": false}, "ground_state": {"method": "r²SCAN+U", "program": "dft", "energy_above_hull_meV_per_atom": 29, "magnetic_order": "ferromagnetic", "kind_of_order_is_decided_in_this_method": false}, "notes_on_the_results": {"notes": ["The highest energy at which Rb 4p holds most of the states is −13.18 eV, and the next band begins 6.85 eV above that.", "The remaining notes are on the crystal's structure and ground state.", "The magnetic order is undecided, since the lowest states are too close to rank with confidence.", "An order of the f orbitals shifts atoms by up to 0.06 Å, which is averaged out in the structure that is given.", "The electrons with a U may settle in several states, and this is the lowest that a search found in this cell."]}, "run_times": {"this_property": ["r²SCAN+U single point with density of states (18 atoms, 36 k-points, 288-point k-mesh for the density of states, spin-polarised): 8.1 min on 16 vCPUs (Intel Xeon)."]}}